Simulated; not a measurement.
{"material": "Y on ZnO(10-10)", "family": "contacts to zinc oxide and gallium oxide", "design": {"semiconductor": "ZnO", "face": "(10-10)", "contact": "Y"}, "name": "Y on ZnO(10-10)", "semiconductor": "ZnO", "semiconductor_face": "(10-10)", "contact": "Y", "contact_structure": "hcp", "contact_space_group": "P6_3/mmc", "spin": "none, so any magnetic order is left out", "terminating_element": null, "segregated_element": null, "method": "Periodic cells of alternating semiconductor and contact, each with two interfaces and its own orientation of the contact, which takes the strain. The learned potential PET-MAD chose each cell's endings and arrangement. Our DFT code then relaxed all but the semiconductor's middle in r²SCAN (PAW, 480 eV). A barrier joins r²SCAN's Fermi level to the bulk's HSE06 band edges through the electrostatic potential in that middle, with spin–orbit coupling in the valence edge. It and the interface energy are means of the cell's two interfaces. The interface energy is against the bulk semiconductor and the strained contact, whose strain energy is the learned potential's, at the chemical potentials given, which are in the middle of any range that is left free, and against the pure element for any added atoms. That with no reservoir has each cell at the potentials that favour it least, of those that the two crystals allow. A relaxation has settled once its forces are under 0.12 eV/Å and the next step promises under 0.03 eV, or once they are under 0.35 eV/Å and two steps have gained under 0.03 eV.", "check_against_measurements": {"summary": "This method failed its comparison with measurements on such contacts. Against published electron barriers of 28 contacts on ZnO and β-Ga₂O₃, it was 0.57 eV off (root mean square), and 0.28 eV too low on average. The difference between two contacts was 0.75 eV off, which is worse than the 0.25 eV of predicting none, as it makes barriers vary with the metal far more than measured ones do. Compounds and interface energies are unchecked. That comparison came before the search was made to favour stoichiometric faces, and a rerun of most of its cases was still worse than predicting none. The calculated gaps of ZnO and β-Ga₂O₃ are only 2.50 and 4.19 eV, against a measured 3.35 (as quoted in Allen's thesis, University of Canterbury, 2008) and 4.88 (as quoted by Mock et al., Physical Review B 96, 245205, 2017), so hole barriers are probably too low. So these values are this method's, and aren't known to be a real contact's.", "properties": {}}, "notes": ["every interface is clean and at 0 K; the search lets the outer 3 to 4 Å of each crystal mix, which for a reactive metal can take up most or all of the contact, as that may be only 11 Å thick", "the search is short and can miss the lowest arrangement, and the barriers have no image lowering or band bending", "the k-mesh is shifted to leave out the zone's centre, so states at a band's very edge aren't sampled; a negative barrier means that the Fermi level lies in the band, and its size is rough", "VASP supplied the band edges' small steps from the k-mesh to the true extrema, and the spin–orbit shift", "in choosing the cells, any more or less O than a stoichiometric face has was priced at whichever end of the semiconductor's range of chemical potentials favours it least"], "caution": "Some of these results are doubtful; see the notes after them.", "electron_barrier_eV": -0.05, "hole_barrier_eV": 2.55, "hse06_band_gap_eV": 2.5, "interface_energy_J_per_m2": -9.73, "interface_energy_with_no_reservoir_J_per_m2": -7.41, "values_are": "means over the cells", "cells_without_a_result": 0, "barrier_standard_error_eV": 0.9, "barrier_standard_error_is": "from the difference between a cell's two interfaces", "chemical_potentials_against_the_elements_eV": {"Zn": -1.64, "O": -1.64, "Y": 0.0}, "cells": [{"contact_face": "(0001)", "contact_strains_percent": [1.5, -5.4], "area_angstrom2": 33.8, "formula": "O35Y19Zn29", "electron_barrier_eV": -0.05, "hole_barrier_eV": 2.55, "interface_energy_J_per_m2": -9.73, "rough_electron_barriers_at_the_semiconductors_upper_and_lower_faces_from_the_field_in_its_middle_eV": [-0.95, 0.85], "k_mesh": [6, 6, 1], "largest_force_eV_per_angstrom": 0.094, "relaxation_settled": true, "thickest_mixed_layer_angstrom": 6.5, "contact_atoms": 19, "contact_atoms_over_3.6_angstrom_from_the_semiconductors": 1, "structure_from_the_learned_potential": {"lattice_angstrom": [[3.239, 5.226, 0.0], [-3.239, 5.226, 0.0], [0.11, -3.82, 38.377]], "species": ["O", "O", "Y", "Y", "Y", "O", "O", "O", "Y", "Y", "Y", "O", "Zn", "Zn", "Zn", "O", "O", "Zn", "O", "O", "Zn", "Zn", "Zn", "O", "Zn", "O", "Zn", "O", "Zn", "O", "Zn", "O", "Zn", "O", "Zn", "O", "Zn", "O", "Zn", "O", "Zn", "O", "Zn", "O", "Zn", "O", "Zn", "O", "Zn", "O", "Zn", "O", "Zn", "O", "Zn", "Zn", "O", "O", "Zn", "O", "O", "Zn", "Y", "Y", "Zn", "O", "O", "Y", "O", "O", "Y", "Y", "O", "Y", "Y", "Zn", "Zn", "Y", "Y", "Y", "Y", "Y", "Y"], "cartesian_positions_angstrom": [[-1.017, 7.109, -14.856], [-1.025, 3.767, -14.889], [0.252, 5.434, -14.226], [0.098, 1.964, -14.169], [0.103, 8.915, -14.165], [1.122, 3.7, -12.786], [1.146, 7.174, -12.791], [-2.34, 5.433, -12.634], [-1.101, 3.747, -11.431], [-1.136, 7.122, -11.414], [2.052, 5.467, -11.107], [-0.056, 5.437, -10.706], [0.108, 8.666, -9.322], [0.031, 2.154, -9.235], [-0.039, 0.129, -7.653], [0.01, 3.193, -7.504], [0.025, 8.534, -7.394], [-0.015, 5.078, -7.18], [-1.64, 5.853, -6.56], [1.607, 5.851, -6.528], [-1.574, 7.828, -6.542], [1.607, 7.824, -6.522], [1.63, 5.218, -4.631], [1.616, 3.242, -4.687], [-1.633, 5.231, -4.647], [-1.612, 3.253, -4.679], [0.0, 2.62, -3.74], [0.0, 0.64, -3.74], [0.0, 7.846, -3.74], [0.0, 5.866, -3.74], [0.0, 0.008, -1.87], [0.0, 8.479, -1.87], [0.0, 5.233, -1.87], [0.0, 3.253, -1.87], [1.619, 2.62, -0.935], [-1.619, 5.866, -0.935], [-1.619, 2.62, -0.935], [1.619, 5.866, -0.935], [-1.619, 5.233, 0.935], [-1.619, 3.253, 0.935], [1.619, 5.233, 0.935], [1.619, 3.253, 0.935], [0.0, 7.846, 1.87], [0.0, 5.866, 1.87], [0.0, 2.62, 1.87], [0.0, 0.64, 1.87], [0.0, 5.233, 3.74], [0.0, 3.253, 3.74], [0.0, 0.008, 3.74], [0.0, 8.479, 3.74], [-1.627, 2.636, 4.66], [1.622, 5.875, 4.68], [1.625, 2.646, 4.696], [-1.616, 5.885, 4.683], [1.602, 5.152, 6.43], [-1.583, 5.171, 6.444], [-1.663, 3.207, 6.561], [1.613, 3.193, 6.642], [-0.073, 2.665, 7.598], [0.041, 5.694, 7.686], [0.048, 0.508, 7.649], [0.028, 8.04, 7.841], [1.69, 5.439, 9.319], [-1.56, 5.68, 9.334], [0.169, 2.992, 10.038], [0.094, 10.41, 10.873], [0.14, 5.92, 10.77], [0.06, 8.144, 11.254], [-1.219, 7.068, 12.813], [-1.014, 3.126, 11.829], [-0.111, 1.318, 12.725], [-0.273, 4.947, 12.839], [1.184, 6.373, 13.8], [-0.465, 7.74, 14.763], [1.837, 5.54, 15.717], [-1.761, 5.054, 15.719], [-0.04, 3.208, 15.733], [0.421, 1.668, 18.2], [0.134, 5.056, 18.387], [3.628, 3.306, 18.144], [2.321, 1.627, 21.05], [2.356, 5.07, 21.202], [-0.938, 3.355, 21.24]]}, "structure_relaxed_in_r2scan": {"lattice_angstrom": [[3.239, 5.226, 0.0], [-3.239, 5.226, 0.0], [0.267, -3.793, 38.243]], "species": ["O", "O", "Y", "Y", "Y", "O", "O", "O", "Y", "Y", "Y", "O", "Zn", "Zn", "Zn", "O", "O", "Zn", "O", "O", "Zn", "Zn", "Zn", "O", "Zn", "O", "Zn", "O", "Zn", "O", "Zn", "O", "Zn", "O", "Zn", "O", "Zn", "O", "Zn", "O", "Zn", "O", "Zn", "O", "Zn", "O", "Zn", "O", "Zn", "O", "Zn", "O", "Zn", "O", "Zn", "Zn", "O", "O", "Zn", "O", "O", "Zn", "Y", "Y", "Zn", "O", "O", "Y", "O", "O", "Y", "Y", "O", "Y", "Y", "Zn", "Zn", "Y", "Y", "Y", "Y", "Y", "Y"], "cartesian_positions_angstrom": [[-1.073, 6.831, -14.727], [-1.066, 3.822, -14.763], [0.307, 5.317, -13.913], [-0.007, 1.932, -14.069], [-0.008, 8.764, -14.172], [1.313, 3.398, -12.85], [1.192, 7.408, -12.709], [-2.889, 5.49, -12.256], [-1.568, 3.739, -11.246], [-1.403, 7.067, -11.354], [1.85, 5.421, -10.786], [-0.162, 5.319, -11.66], [0.132, 7.781, -9.052], [-0.026, 2.313, -9.095], [0.057, 0.098, -7.698], [0.032, 3.373, -7.451], [0.059, 8.595, -7.306], [0.064, 5.376, -7.595], [-1.58, 5.918, -6.59], [1.685, 5.913, -6.55], [-1.599, 7.903, -6.512], [1.69, 7.889, -6.467], [1.625, 5.251, -4.706], [1.616, 3.269, -4.641], [-1.622, 5.27, -4.726], [-1.612, 3.291, -4.618], [0.0, 2.62, -3.74], [0.0, 0.64, -3.74], [0.0, 7.846, -3.74], [0.0, 5.866, -3.74], [0.0, 0.008, -1.87], [0.0, 8.479, -1.87], [0.0, 5.233, -1.87], [0.0, 3.253, -1.87], [1.619, 2.62, -0.935], [-1.619, 5.866, -0.935], [-1.619, 2.62, -0.935], [1.619, 5.866, -0.935], [-1.619, 5.233, 0.935], [-1.619, 3.253, 0.935], [1.619, 5.233, 0.935], [1.619, 3.253, 0.935], [0.0, 7.846, 1.87], [0.0, 5.866, 1.87], [0.0, 2.62, 1.87], [0.0, 0.64, 1.87], [0.0, 5.233, 3.74], [0.0, 3.253, 3.74], [0.0, 0.008, 3.74], [0.0, 8.479, 3.74], [-1.623, 2.662, 4.702], [1.621, 5.903, 4.649], [1.618, 2.668, 4.741], [-1.618, 5.902, 4.668], [1.565, 5.238, 6.421], [-1.645, 5.209, 6.442], [-1.711, 3.257, 6.582], [1.522, 3.286, 6.627], [-0.148, 2.824, 7.75], [-0.014, 5.826, 7.6], [-0.016, 0.613, 7.585], [-0.048, 8.098, 7.873], [1.657, 5.35, 9.279], [-1.617, 5.767, 9.283], [0.246, 3.035, 10.169], [0.092, 10.423, 10.825], [0.119, 6.005, 10.647], [-0.003, 8.172, 11.246], [-1.104, 6.918, 12.851], [-1.156, 3.13, 11.87], [-0.021, 1.419, 12.657], [-0.145, 4.908, 12.664], [1.322, 6.164, 13.754], [-0.356, 7.465, 14.813], [1.96, 5.289, 15.616], [-1.634, 4.792, 15.767], [0.073, 3.01, 15.625], [0.636, 1.437, 18.036], [0.391, 4.843, 18.406], [3.85, 3.108, 18.184], [2.361, 1.548, 21.024], [2.532, 5.018, 21.275], [-0.804, 3.205, 21.318]]}}], "notes_on_the_results": {"notes": ["in cell 1 one or more of the contact's atoms have at least four O neighbours, as in their oxide, which the mixed layer's thickness can miss; the barrier is that of this reacted interface", "in cell 1 the two interfaces together hold much more O than the semiconductor's formula gives, as the search could add and remove atoms; a real contact with less O to draw on could have another barrier", "at electron barriers under 0.37 eV the Fermi level is inside r²SCAN's own conduction band, whose electrons may hold the barrier up", "in its cell the two crystals have mixed, so the interface isn't abrupt: the barrier there is that of the mixed layer found, and not of the contact's own crystal and face, and the interface energy includes the heat of that reaction, as far as this thin cell and short search let it go", "the search could add or remove atoms at the chemical potentials given, as if from a reservoir, and the interface energy includes what that gained; had the two crystals been their only source, with pure elements left over, the same cells would give −7.41 J/m², or less if those elements reacted in turn"]}, "run_times": ["structure search with the learned potential PET-MAD (83 atoms): 422 s on 16 vCPUs (Intel Xeon).", "r²SCAN relaxation in our DFT code (83 atoms): 98 s on 16 vCPUs (AMD EPYC).", "r²SCAN single point in our DFT code (83 atoms): 284 s on 16 vCPUs (AMD EPYC)."]}